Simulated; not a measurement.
{"formula": "SrRu2C2", "space_group": "Fddd", "property": "Mössbauer parameters", "of": {"nucleus": "99Ru"}, "method": {"name": "r²SCAN", "program": "dft", "known_error": "In our tests its isomer shifts missed 11 measured ones by 0.06 mm/s on average, of a range of 1.9."}, "notes": ["The parameters are for atoms at rest. Velocities are for the γ ray of 89.4 keV. The coupling is eQVzz, for the excited level's tabulated quadrupole moment Q of +231 mb (Stone, IAEA, INDC(NDS)-0833, 2021).", "The isomer shift is against Ru metal, from the density at the nucleus by a straight line that is fitted to the measured shifts of 11 sites. Four of those are complex ions, which we calculated in salts of our own choice. We haven't compared this nucleus's calculated couplings with measured ones."], "structure": {"origin_choice": 2, "cell": {"a": 6.152, "b": 9.137, "c": 10}, "sites": [["Sr", "8a", 0.125, 0.125, 0.125], ["Ru", "16g", 0.125, 0.125, 0.4912], ["C", "16f", 0.125, 0.4488, 0.125]], "relaxed_in": "r²SCAN", "starting_structure": "a guess, made by putting other elements into a structure that a learned potential had relaxed, and scaling its cell"}, "values": {"sites": {"Ru": {"isomer_shift_mm_per_s": -0.15, "quadrupole_coupling_mm_per_s": 0.44, "Vzz_1e21_V_per_m2": 5.67, "asymmetry": 0.53, "Vzz_axis": "at 66° to its shortest bond (to C)"}}}, "ground_state": {"method": "r²SCAN", "program": "dft", "energy_above_hull_meV_per_atom": 18, "magnetic_order": "none"}, "notes_on_the_results": {"notes": ["By Löwdin's projections, Ru's d orbitals hold 7.14 electrons, and dxy + dx²−y² − (dxz + dyz)/2 − dz² is −0.48, with z along the axis of Vzz. These counts move charge from anions to cations, so they compare only between sites with like neighbours, and to about 0.03 electron. A positive imbalance makes Vzz more positive, but uneven p orbitals, which aren't counted, often outweigh it."]}, "run_times": {"this_property": ["r²SCAN single point with electric field gradients, 2 runs (10 atoms): 9 s (1,372 k-points) and 14 s (2,880 k-points) on 16 vCPUs (AMD EPYC).", "r²SCAN single point (10 atoms, 9×9×9 k-mesh): 24 s on 4 vCPUs (AMD EPYC).", "Together these used 7.7 vCPU-minutes."]}}